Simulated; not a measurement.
{"formula": "Ca2SiO4", "space_group": "Pnma", "property": "point defect", "of": {"defect": "interstitial H"}, "method": {"name": "HSE06 supercell at one k-point, with the atoms relaxed from where r²SCAN left them after a search in PBEsol, and corrected for its size, with r²SCAN's changes of energy in a larger supercell of 280 atoms", "program": "VASP 6.6.1, with our DFT code for the band gap and the permittivities, and pydefect 0.10.1 for the correction", "known_error": "Hydrogen's levels were 0.09 eV from measured ones on average in eight semiconductors, though in wide gaps it came out deep where a shallow state is also seen; those tests had no larger supercell and no relaxation in the hybrid."}, "notes": ["Charges from +1 to −1 were calculated, in a supercell of 112 atoms whose images lie 12.2 Å apart. There, at one mean-value k-point, away from Γ, VASP relaxed 22 defect structures with PBEsol, and then, with r²SCAN, the best at each charge that the defect held. A relaxation stops, often at its first step in the second functional, once it is predicted to gain under 4 meV more in the first or 8 meV in the second, and that gain is counted. One that runs out of steps may have up to 50 meV left. The size correction (after Kumagai and Oba) uses a static permittivity of 7.2 to 8.1 by axis.", "Only its likeliest places were calculated, so a lower one may have been missed. Only the nearest neighbours are listed, so longer bonds may be left out.", "The remaining notes are on the crystal's structure and ground state.", "The gap in r²SCAN is typically 20 to 30% too narrow, by our tests."], "caution": "Some of these results are doubtful; see the notes after them.", "structure": {"cell": {"a": 11.206, "b": 6.748, "c": 5.075}, "sites": [["Ca", "4a", 0, 0, 0], ["Ca", "4c", 0.2193, 0.25, 0.4903], ["Si", "4c", 0.4036, 0.25, 0.9272], ["O", "4c", 0.0391, 0.25, 0.7028], ["O", "4c", 0.4073, 0.25, 0.2475], ["O", "8d", 0.1623, 0.5555, 0.297]], "relaxed_in": "r²SCAN", "starting_structure": "a measured one from the Crystallography Open Database"}, "values": {"host_band_gap_eV": 5.95, "stable_charges": [1, -1], "transition_levels": [{"charges": "+1/-1", "above_valence_band_eV": 3.86, "below_conduction_band_eV": 2.09}]}, "ground_state": {"method": "r²SCAN", "program": "our DFT code", "energy_above_hull_meV_per_atom": 0, "magnetic_order": "none"}, "notes_on_the_results": {"notes": ["VASP then relaxed the perfect cell and three of the defect's structures in HSE06, on the same lattice. The perfect cell's atoms moved by up to 0.01 Å, which gained 0.02 eV, and the defect's structures were given the same moves beforehand. The valence-band top is the perfect cell's highest level, moved by r²SCAN's step from its k-point to the true top. The gap of 5.95 eV is HSE06's by our DFT code on r²SCAN's structure, plus the 0.02 eV by which relaxing widened it at the cell's k-point.", "With r²SCAN, VASP also relaxed the states that are stable or nearly so in a larger supercell, of 280 atoms whose images lie 16.6 Å apart, and corrected them likewise. That changed their energies by 0.00 eV at +1, 0.00 eV at 0 and −0.01 eV at −1. HSE06 wasn't run in that cell, and its energies at those charges are given the same changes.", "As the Fermi level rises through the gap, the defect's charge goes from +1 to −1. (+1/−1) lies 3.86 eV above the valence-band top and 2.09 eV below the conduction-band bottom. It takes more than one electron at once (negative U), and there the charge 0 lies 1.25 eV higher.", "Counting from the valence-band top, the study from r²SCAN's energies, in HSE06's gap of 5.93 eV on r²SCAN's structure, has (+1/−1) at 3.73 eV.", "At a charge of +1, it has 1 O at 1.00 Å. At a charge of −1, it has 3 Ca at 2.17 Å and 3 O at 2.43 to 2.57 Å.", "The defect's own relaxation in HSE06 gained 0.03 eV at +1, 0.01 eV at 0 and 0.01 eV at −1.", "From H₂ gas at 1000 K and 1 bar, whatever else that would form, H⁺ costs −1.94 eV with the Fermi level at the valence-band top.", "HSE06 often makes so wide a gap too narrow, by a few tenths of an eV or, in the widest, by over 2 eV, so levels may lie further from one edge or both than is given, and one just inside the true gap may be missed."]}, "run_times": {"this_property": ["Our DFT code, r²SCAN single point (28 atoms, 24 k-points): 14 s on 4 vCPUs (AMD EPYC).", "Our DFT code, HSE06 single point with band energies (28 atoms, 18 k-points, bands at 8 k-points): 2.5 min on 16 vCPUs (AMD EPYC).", "Our DFT code, r²SCAN single point with band energies (28 atoms, 64 k-points, bands at 4 k-points): 24 s on 4 vCPUs (AMD EPYC).", "Our DFT code, r²SCAN DFPT Γ-point phonons, permittivity and Born charges with their ground state (28 atoms, 24 k-points, further k-points of its own for the field's response): 63 s on 16 vCPUs (AMD EPYC).", "pydefect, finite-size charge corrections, 25 runs: 2 to 3 s each on 4 vCPUs, summing to 51 s.", "Its runs, timed or not, include those on the perfect crystal, and the semilocal search for the defect's structures."]}}